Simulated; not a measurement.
{"formula": "SrIn2Se4", "space_group": "I422", "property": "Bader charges", "method": {"name": "r²SCAN+rVV10, with Bader's analysis of the density", "program": "our DFT code", "known_error": "In our tests on over 100 crystals, our DFT code's and VASP's mean charges of an element differed by 0.01 e in the median, and by about 0.3 e at most, in perchlorates, where our DFT code's match a calculation with all the electrons."}, "notes": ["A Bader charge is not an oxidation state: in a salt it's usually smaller, and in an alloy it also counts how the atoms share the space.", "Our own script averages the atoms' charges, and gives any maximum of the density on a bond between two like atoms of a non-metal or metalloid to those atoms.", "The remaining notes are on the crystal's structure and ground state.", "The gap in r²SCAN+rVV10 is typically 20 to 30% too narrow, by our tests."], "caution": "The crystal's structure or ground state is in some doubt; see the notes after the results.", "values": {"mean_charges_e": {"Sr": 1.57, "In": 1.11, "Se": -0.95}, "mean_basin_volumes_Å3": {"Sr": 20.4, "In": 18.8, "Se": 35.3}}, "structure": {"cell": {"a": 7.781, "c": 6.678}, "sites": [["Sr", "2a", 0, 0, 0], ["In", "4c", 0, 0.5, 0], ["Se", "8j", 0.1817, 0.6817, 0.25]], "relaxed_in": "r²SCAN+rVV10", "starting_structure": "a calculated one from the Alexandria database"}, "ground_state": {"method": "r²SCAN+rVV10", "program": "our DFT code", "energy_above_hull_meV_per_atom": 43, "magnetic_order": "none"}, "notes_on_the_results": {"notes": ["The remaining notes are on the crystal's structure and ground state.", "The crystal lies 43 meV per atom above another structure of this formula, one from the Materials Project in space group Fddd."]}, "run_times": {"this_property": ["Our DFT code, r²SCAN+rVV10 single point with Bader charges (7 atoms, 192 k-points): 25 s on 4 vCPUs (AMD EPYC)."]}}